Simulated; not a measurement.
{"formula": "CsAgPmCl5", "space_group": "C2/c", "property": "effective masses", "method": {"name": "r²SCAN+rVV10 without spin–orbit coupling or phonons, as the bare bands' conductivity masses, averaged over each edge's carriers at 300 K", "program": "Our DFT code and BoltzTraP2 26.3.1", "known_error": "We have no test with 4f electrons in the core, and in our tests against HSE06 with spin–orbit coupling, r²SCAN's mean masses were 8% off for the electrons of 12 semiconductors and 13% off for the holes of nine, which were mostly too light."}, "notes": ["A carrier's mass is the harmonic mean over directions.", "The distance to the next band is the least at one k-point, among the states within 0.1 eV of the edge.", "A density-of-states mass gives the effective density of states at 300 K, and can lie under the conductivity mass where a band isn't parabolic.", "Real 4f levels, which are left out, can lie within the gap, and then take the place of a band edge.", "The remaining notes are on the crystal's structure and ground state.", "Pm is calculated as trivalent, with its 4f electrons held in the core, so their moment and levels are left out. Its PAW file is pslibrary's, regenerated with an added f projector that was set by agreement with VASP.", "r²SCAN+rVV10 puts Cu's and Ag's filled d levels too high, so such a compound's gap is typically 1 to 2 eV too narrow, and can close."], "structure": {"cell": {"a": 8.626, "b": 12.42, "c": 10.103, "beta": 106.6}, "sites": [["Cs", "4e", 0, 0.3531, 0.25], ["Ag", "4e", 0, 0.6727, 0.25], ["Pm", "4a", 0, 0, 0], ["Cl", "4e", 0, 0.0788, 0.25], ["Cl", "8f", 0.104, 0.1988, 0.5929], ["Cl", "8f", 0.1885, 0.4331, 0.955]], "relaxed_in": "r²SCAN+rVV10", "starting_structure": "a calculated one from the Alexandria database"}, "values": {"electron_mass_mₑ": 0.75, "electron_masses_by_direction_mₑ": {"at 15° from the normal to the ab plane": 0.52, "along b": 0.85, "at 15° from a": 1.1}, "electron_density_of_states_mass_mₑ": 0.73, "effective_density_of_conduction_states_at_300_K_per_cm3": 1.6e+19, "conduction_bottom_at": "Γ", "distance_to_the_next_conduction_band_eV": 0.45, "hole_mass_mₑ": 2.6, "hole_masses_by_direction_mₑ": {"at 4° from the normal to the bc plane": 1.8, "along b": 2.8, "at 4° from c": 4.1}, "hole_density_of_states_mass_mₑ": 2.2, "effective_density_of_valence_states_at_300_K_per_cm3": 8.4e+19, "valence_top_at": "Γ", "distance_to_the_next_valence_band_eV": 0.1}, "ground_state": {"method": "r²SCAN+rVV10", "program": "our DFT code", "energy_above_hull_meV_per_atom": 71, "magnetic_order_without_4f_moments": "none"}, "run_times": {"this_property": ["Our DFT code, r²SCAN+rVV10 single point with band energies, 5 runs (16 atoms, 18 k-points): from 8 s (bands at 39 k-points) to 20 s (bands at 320 k-points) on 16 vCPUs, summing to 77 s.", "BoltzTraP2, band interpolation and Boltzmann transport (16 atoms, 5 bands, 318 irreducible k-points): 3 s on 4 vCPUs (AMD EPYC).", "Together these used 21 vCPU-minutes."]}}